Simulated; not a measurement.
{"formula": "Ba2MnSbO6", "space_group": "I4/mmm", "property": "Bader charges", "method": {"name": "r²SCAN+U (U = 1.7 eV on Mn), with Bader's analysis of the density", "program": "our DFT code", "known_error": "In our tests on over 100 crystals, our DFT code's and VASP's mean charges of an element differed by 0.01 e in the median, and by about 0.3 e at most, in perchlorates, where our DFT code's match a calculation with all the electrons."}, "notes": ["A Bader charge is not an oxidation state: in a salt it's usually smaller, and in an alloy it also counts how the atoms share the space.", "Our own script averages the atoms' charges, and gives any maximum of the density on a bond between two like atoms of a non-metal or metalloid to those atoms.", "The values leave out spin–orbit coupling.", "The remaining notes are on the crystal's structure and ground state.", "In our tests on oxides, the gap in r²SCAN with a U missed measured ones by 0.5 eV on average, and was about as often too wide as too narrow.", "r²SCAN+U can choose the wrong magnetic order, or give one to a crystal that really has none."], "structure": {"cell": {"a": 5.624, "c": 8.525}, "sites": [["Ba", "4d", 0, 0.5, 0.25], ["Mn", "2a", 0, 0, 0], ["Sb", "2b", 0, 0, 0.5], ["O", "4e", 0, 0, 0.271], ["O", "8h", 0.2454, 0.2454, 0]], "relaxed_in": "r²SCAN+U (U = 1.7 eV on Mn)", "starting_structure": "a calculated one from the Open Quantum Materials Database"}, "values": {"mean_charges_e": {"Ba": 1.59, "Mn": 1.85, "Sb": 3.01, "O": -1.34}, "mean_basin_volumes_Å3": {"Ba": 21.0, "Mn": 8.1, "Sb": 8.8, "O": 12.6}}, "ground_state": {"method": "r²SCAN+U", "program": "our DFT code", "energy_above_hull_meV_per_atom": 0, "magnetic_order": "ferromagnetic"}, "notes_on_the_results": {"notes": ["The remaining notes are on the crystal's structure and ground state.", "The gap depends on the magnetic order: on the k-points of the final runs in r²SCAN+U, an order with opposed spins at +13.3 meV per Mn has a gap about 1.0 eV wider than the given order's."]}, "run_times": {"this_property": ["Our DFT code, r²SCAN+U single point with Bader charges (10 atoms, 8×8×8 k-mesh, spin-polarised): 57 s on 4 vCPUs (AMD EPYC)."]}}